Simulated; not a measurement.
{"material": "amorphous Si₈₆B₁₄ oxynitride with 79% N", "nominal_atomic_percent": {"B": 5.87, "N": 45.86, "O": 12.19, "Si": 36.08}, "how_its_cells_were_made": "The learned potential PET-MAD-S 1.6 cooled 6 melts of about 99 atoms (starting temperature 4000 to 4200 K) at 110 to 120 K/ps, with its pressure corrected to DFT's, to 45% of their starting temperature, and then to 300 K in a few ps. VASP, in r²SCAN+rVV10 without spin, then relaxed each glass's atoms and volume at 0 K. Springs kept the hot anions from pairing. So fast a quench leaves more disorder than a real glass has, and the composition may really crystallise or unmix.", "caution": "Some of these results are doubtful; see the notes after them.", "cells": 6, "density": {"method": "The volume that VASP's r²SCAN+rVV10 gave after the learned potential's quench.", "known_error": "It was 4% from the measured density (root mean square) in 45 oxide glasses and dense films.", "g_per_cm3": 2.89}, "thermal_conductivity": {"method": "Calculated by the harmonic theory of Allen and Feldman, in r²SCAN+rVV10 without spin, by our plane-wave PAW DFT code. That relaxed each cell's atoms again at its volume, to 0.003 eV/Å, and found its force constants by perturbation theory, at 500 eV and Γ. They were interpolated to 4×4×4 wavevectors, with the long-ranged forces of the Born charges. A mode's diffusivity sums its couplings to the others by the heat flux, and we gave that sum's delta function a Gaussian's standard deviation of 1.9 to 2 meV, which is four spacings of the lower half of the modes. The modes have Bose–Einstein statistics, and the structure is frozen at every temperature. Anharmonicity, the long free paths of sound waves, any electrons' heat and a film's interfaces are left out.", "known_error": "It usually reads low, and it failed its check on films. For about 55 bulk oxide glasses at room temperature, it gave a median 0.8 of the measured value, and 0.65 to 1.1 for eight in ten. About a quarter of those were measured as diffusivities, which we multiplied by our own heat capacities. For 19 oxide and nitride films the median was 0.8 too, but that range was 0.5 to 1.6, and it predicted the changes between one laboratory's films no better than assuming none. In–Zn and In–Ga–Zn oxides read 0.45 to 0.75, and no oxide of Hf or Zr could be checked. Other temperatures are nearly unchecked, and the cold values can be much lower still, as Si₃N₄'s was at 100 K.", "numerical_tests": "In tests on three to fourteen oxide cells each, other k-points, a higher cutoff or HSE06 moved the value at 300 K by under 2%. Twice the atoms moved Al₂O₃'s by 2%, and SiO₂'s by −1 ± 8%. VASP's force constants, with our own sum, agreed within 3% in two cells.", "cautions": ["Some of these results are doubtful; see the notes after them."], "at_300_k_w_per_m_k": 1.31, "its_standard_error_over_the_cells": 0.03, "by_cell_at_300_k_w_per_m_k": {"1": 1.38, "2": 1.32, "3": 1.3, "4": 1.18, "5": 1.3, "6": 1.36}, "thermal_diffusivity_at_300_k_mm2_per_s": 0.642, "by_temperature_w_per_m_k": {"100 K": 0.47, "150 K": 0.764, "200 K": 0.996, "250 K": 1.17, "300 K": 1.31, "400 K": 1.49, "500 K": 1.6, "600 K": 1.68}, "notes_on_the_results": {"cautions": ["In every cell, halving or doubling the Gaussian changes the value at 100 K by 13 to 19%."]}}, "minimum_thermal_conductivity": {"method": "Cahill and Pohl's formula, for comparison, with the speeds of sound from Voigt's averages of VASP's r²SCAN+rVV10 elastic constants. For those a learned potential proposed how the ions follow a strain.", "known_error": "For about 75 oxides and nitrides, the value at 300 K was a median 1.0 times the measured one, and 0.7 to 1.6 for eight in ten. Such cells' Young's moduli average about a fifth under the measured ones, so the speeds are probably a tenth low.", "longitudinal_and_transverse_speeds_km_per_s": [9.48, 5.45], "at_300_k_w_per_m_k": 1.6, "at_high_temperature_w_per_m_k": 2.3}, "thermodynamics": {"method": "Our harmonic sums over the same r²SCAN+rVV10 modes of our DFT code, at constant volume.", "known_error": "They weren't checked against measurements. They leave out anharmonicity, expansion, the glass transition and the configurational entropy.", "heat_capacity_j_per_g_k": {"100 K": 0.171, "150 K": 0.323, "200 K": 0.467, "250 K": 0.595, "300 K": 0.704, "400 K": 0.873, "500 K": 0.986, "600 K": 1.06}, "vibrational_entropy_at_300_k_j_per_k_and_mole_of_atoms": 10.1, "zero_point_energy_mev_per_atom": 114.0}, "vibrations": {"method": "Our sums over the same harmonic r²SCAN+rVV10 modes and Allen–Feldman diffusivities of our DFT code, with the cells pooled. A participation ratio is 1 where all atoms share a mode's energy equally.", "known_error": "They weren't checked against measurements. In four cells of various glasses, VASP's wavenumbers agreed within about 5 cm⁻¹ (root mean square). So small a cell describes the lowest band poorly, and overstates a localised mode's participation ratio.", "columns": ["per cent of the modes", "their mean diffusivity in mm²/s", "per cent of the conductivity at 300 K", "their mean participation ratio at Γ", "per cent of the infrared intensity at Γ, by the Born charges of every cell"], "by_wavenumber_per_cm": {"0 to 100": [1.0, 2.594, 7.3, 0.26, 0.1], "100 to 200": [7.2, 0.98, 19.5, 0.45, 0.5], "200 to 300": [11.0, 0.773, 21.8, 0.47, 1.0], "300 to 400": [12.8, 0.691, 20.2, 0.49, 2.5], "400 to 500": [11.6, 0.57, 13.3, 0.46, 5.5], "500 to 600": [8.2, 0.499, 6.9, 0.45, 5.0], "600 to 700": [8.7, 0.404, 4.8, 0.37, 6.2], "700 to 800": [8.5, 0.247, 2.3, 0.32, 11.8], "800 to 900": [8.7, 0.218, 1.6, 0.25, 21.7], "900 to 1000": [8.0, 0.234, 1.2, 0.22, 19.8], "1000 to 1100": [6.5, 0.252, 0.8, 0.19, 10.6], "1100 to 1200": [4.1, 0.192, 0.3, 0.11, 6.1], "1200 to 1300": [2.1, 0.158, 0.1, 0.07, 4.2], "1300 to 1400": [1.3, 0.099, 0.0, 0.04, 4.1], "1400 to 1500": [0.2, 0.03, 0.0, 0.04, 0.2], "1500 to 1600": [0.1, 0.005, 0.0, 0.02, 0.1], "1700 to 1800": [0.1, 0.052, 0.0, 0.02, 0.3], "1800 to 1900": [0.1, 0.016, 0.0, 0.02, 0.3]}}, "dielectric_response": {"method": "Perturbation theory in r²SCAN+rVV10 by our DFT code, on a shifted 2×2×2 mesh, with the ions' part from the harmonic modes at Γ. One soft mode can dominate that part in a cell, so these are medians over every cell.", "known_error": "These weren't themselves checked against measurements. In 356 oxide cells both constants were a median 2% above those of a method in VASP, whose static constant erred by about 25% against measured oxides. That one was 1.6 to 1.8 times too high for five of nine films with much La or Zr, and only 0.4 to 0.6 of the four highest measured constants, those of Nb₂O₅, SrTa₂O₆, LaLuO₃ and a bismuth borate.", "electronic_dielectric_constant": 3.73, "static_dielectric_constant": 7.78, "mean_born_charges_e": {"B": 2.11, "N": -2.34, "O": -1.99, "Si": 3.3}}, "notes_on_the_results": {"caution": ["In these cells, as last relaxed in r²SCAN+rVV10 by our DFT code, boron has only two neighbours within 2 Å at 2 of 35 sites. The learned potential's fast quench often leaves such atoms, which a real glass needn't have. In r²SCAN+rVV10, cells with them typically have a harmonic mode at 1,800 to 2,100 cm⁻¹, which cells without them lack."]}, "run_times": ["r²SCAN+rVV10 relaxation, perturbation theory with a field and Allen–Feldman sums in our DFT code, 6 runs (98 to 100 atoms): 306 to 384 s each on 16 vCPUs (AMD EPYC)."]}